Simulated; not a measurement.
{"formula": "Zr3Ti4", "space_group": "P6_3/m", "property": "magnetic ground state among collinear orders", "method": {"name": "r²SCAN", "program": "dft", "known_error": "On metals with no moment on V to Ni or in an f shell in our tests, it told rightly whether a magnet has a net moment or is an antiferromagnet in 4 of 7, gave moments to 7 of 18 that have no magnetic order, and made weak magnets' moments several times too large. Its competing phases and elements may have used any of our builds. Put on one zero, their energies agreed within 0.13 meV per atom in nine of ten, but about one magnetic run in fifty ended in another state."}, "structure": {"cell": {"a": 8.212, "c": 4.779}, "sites": [["Zr", "6h", 0.061, 0.2589, 0.25], ["Ti", "2c", "1/3", "2/3", 0.25], ["Ti", "6h", 0.5038, 0.3965, 0.25]], "relaxed_in": "r²SCAN", "starting_structure": "a calculated one from the Open Quantum Materials Database"}, "values": {"magnetic_order": "none", "kind_of_order_is_decided_in_this_method": true, "net_moment_μB_per_formula_unit": 0.0}, "ground_state": {"method": "r²SCAN", "program": "dft", "energy_above_hull_meV_per_atom": 55}, "notes_on_the_results": {"notes": ["No lower state came from starting with parallel or opposed spins. The first, coarse run had moments, which died in the relaxation."]}}